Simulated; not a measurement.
{"formula": "Cd2Re2O7", "space_group": "Fd-3m", "property": "sound speeds, the Debye temperature, and rough estimates of the thermal conductivity", "method": {"name": "Christoffel's equation for sound, starting from the crystal as relaxed in PBEsol", "program": "dft", "in_general": "The elastic constants, from strained cells in the ground state's own method, give the speeds and the Debye temperature. Cahill's model gives the conductivity of a glass, and Slack's formula a rough one for the crystal, with no scattering calculated and the anharmonicity guessed from Poisson's ratio. In our test on 51 measured crystals, with r²SCAN's elastic constants, Slack's was typically off by a factor of 2.6, either way. The ground state's own program gives the stresses. Our own scripts fit the elastic constants to them, and apply the published formulas.", "caveats": ["The ground state's runs didn't search the filling of the open d or f shell, so a state of lower energy, perhaps with a gap, may have been missed."]}, "values": {"longitudinal_sound_speed_of_a_polycrystal_in_km/s": null, "shear_sound_speed_of_a_polycrystal_in_km/s": null, "Debye_mean_of_the_sound_speeds_in_km/s": null, "highest_sound_speed_in_any_direction_in_km/s": null, "lowest_sound_speed_in_any_direction_in_km/s": null, "acoustic_impedance_of_a_polycrystal_in_MRayl": null, "Debye_temperature_from_the_elastic_constants_in_K": null, "least_lattice_thermal_conductivity_at_300_K_by_Cahill's_model_in_W/(m_K)": null, "lattice_thermal_conductivity_at_300_K_by_Slack's_formula_in_W/(m_K)": null}, "structure": {"origin_choice": 2, "cell": {"a": 10.225}, "sites": [["Cd", "16c", 0, 0, 0], ["Re", "16d", 0.5, 0.5, 0.5], ["O", "8a", 0.125, 0.125, 0.125], ["O", "48f", 0.4355, 0.125, 0.125]], "relaxed_in": "PBEsol", "starting_structure": "a measured one from the Crystallography Open Database"}, "notes_on_the_results": {"notes": ["Sound, from the elastic constants by the DFT code's PBEsol: not settled. A strained cell lies 2.6 meV per atom lower than it would if its stress were linear in the strain, so the stresses give no reliable elastic constants. That can happen where a strain lets an open shell's orbitals or spins settle into another state, or where the crystal is near an instability."]}, "run_times": {"this_calculation": ["PBEsol relaxation in a fixed cell for the elastic constants, 5 runs (22 atoms, 10×10×10 k-mesh, spin-polarised): from 17 s (2 steps) to 19 min (11 steps) on 16 vCPUs, summing to 48 min.", "PBEsol single point for the elastic constants (22 atoms, 10×10×10 k-mesh, spin-polarised): 20 s on 16 vCPUs (AMD EPYC).", "Together these used 13 vCPU-hours."]}}